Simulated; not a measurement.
{"formula": "Tl2CeOs3O12", "space_group": "R-3m", "property": "band gap", "method": {"name": "HSE06, without phonons or spin–orbit coupling", "program": "dft", "known_error": "In our tests HSE06 left no gap in two magnets that are measured to have one of about 1 eV or more."}, "notes": ["The calculation keeps the crystal's symmetry, so it could miss a gap that needs orbitals or charges to order, or atoms to pair.", "Spin–orbit coupling, which is left out, can open a gap in a partly filled 4d or 5d shell.", "An atomic sphere holds only a third to three quarters of a 4d or 5d ion's spin.", "The remaining notes are on the crystal's structure and ground state.", "r²SCAN leaves the 4f electron of trivalent Ce at the Fermi level, which can make an insulator a metal. A partly filled 4f shell has several states in r²SCAN, and a calculation can end in one that is up to 0.1 eV per atom above the lowest.", "Without a U, r²SCAN can turn an insulating oxide or halide with moments into a metal.", "The magnetic orders were compared without spin–orbit coupling, which is strong on Os, and can change which is lowest.", "r²SCAN can give a metal moments that are too large, or that the real one lacks, and can choose the wrong order."], "caution": "The crystal's structure or ground state is in some doubt; see the notes after the results.", "values": {"band_gap_eV": 0.0, "sizes_of_the_largest_moments_within_atomic_spheres_μB": {"Os": 0.95, "O": 0.16}}, "structure": {"cell": {"a": 7.223, "c": 18.669}, "sites": [["Tl", "6c", 0, 0, 0.346], ["Ce", "3a", 0, 0, 0], ["Os", "9d", 0.5, 0, 0.5], ["O", "18h", 0.124, 0.876, 0.1738], ["O", "18h", 0.1516, 0.8484, 0.9346]], "relaxed_in": "r²SCAN", "starting_structure": "a calculated one from the Alexandria database"}, "ground_state": {"method": "r²SCAN", "program": "dft", "energy_above_hull_meV_per_atom": 97, "band_gap_eV": 0.0, "band_gap_with_spin_orbit_eV": 0.0, "magnetic_order": "antiferromagnetic"}, "notes_on_the_results": {"notes": ["The remaining notes are on the crystal's structure and ground state.", "In its magnetic order, a distortion shifts atoms by up to 0.03 Å, which is averaged out in the structure that is given."]}, "run_times": {"this_property": ["HSE06 single point with band energies (36 atoms, 30 k-points, bands at 10 k-points, spin-polarised): 50 min on 32 vCPUs (Intel Xeon).", "PBEsol+U single point, 4 runs (36 atoms, 4 k-points, spin-polarised): 28 to 75 s each on 4 vCPUs (Intel Xeon), summing to 3.0 min.", "PBEsol+U search for the lowest filling of the orbitals (36 atoms, 4 k-points, spin-polarised, light settings): 11 min on 4 vCPUs (Intel Xeon).", "HSE06 single point with band energies, with its SCF unconverged, 2 runs (36 atoms, 30 k-points, bands at 10 k-points, spin-polarised): 5.5 to 9.6 min each on 32 vCPUs (Intel Xeon).", "Together these used 35 vCPU-hours."]}}